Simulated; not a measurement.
{"formula": "C2H4K2N2O5", "space_group": "P2_1/c", "property": "one free layer's structure and bands, and the energy to peel it off the crystal", "method": {"name": "r²SCAN+rVV10, with HSE06 for the gap that is marked so", "program": "dft", "known_error": "In our tests its exfoliation energies lay within the wide scatter of measurements for three crystals and 35% under the one measurement for a fourth, the gaps of 11 monolayers were on average a fifth narrower than tunnelling spectra give on a substrate (which itself narrows them), and the ionisation energies of three dichalcogenides were within 0.15 eV of the usual values on a substrate, so that with the narrow gaps their affinities came out 0.4 to 0.6 eV too large, while wide-gap BN's ionisation energy was 1.5 eV too small. Those tests were all without HSE06."}, "notes": ["The layers touch through hydrogen atoms and may be held by hydrogen bonds, which hold none of the crystals in our tests.", "X lies along the layer's a, and Y along its b.", "The layer's values leave out spin–orbit coupling.", "The shortest contact between the crystal's layers is O–H.", "The layer was relaxed with about 14 Å of vacuum between its images, keeping its symmetry, and wasn't tested for distortions or unstable vibrations. Its cell is converged to about 0.3% by its stress, with any steps made between relaxations in fixed cells.", "The space group and the ground state are the bulk crystal's, as are the sizes of the errors in the later notes, though their warnings about the method hold for the layer too.", "The remaining notes are on the crystal's structure and ground state.", "The gap in r²SCAN+rVV10 is typically 20 to 30% too narrow, by our tests."], "caution": "Some of these results are doubtful; see the notes after them.", "structure": {"free_layer": {"layer_group_in_its_standard_setting": "p2_1/b11", "cell": {"a": 6.935, "b": 13.402, "gamma": 90.0}, "columns": ["element", "x", "y", "height_Å"], "atoms": [["K", 0.1441, 0.7633, -1.357], ["K", 0.6441, 0.7367, -1.357], ["K", 0.2733, 0.4675, -0.801], ["K", 0.7733, 0.0325, -0.801], ["K", 0.2267, 0.9675, 0.801], ["K", 0.7267, 0.5325, 0.801], ["K", 0.3559, 0.2633, 1.357], ["K", 0.8559, 0.2367, 1.357], ["C", 0.2316, 0.1302, -2.523], ["C", 0.7316, 0.3698, -2.523], ["C", 0.1719, 0.1914, -1.283], ["C", 0.6719, 0.3086, -1.283], ["C", 0.3281, 0.6914, 1.283], ["C", 0.8281, 0.8086, 1.283], ["C", 0.2684, 0.6302, 2.523], ["C", 0.7684, 0.8698, 2.523], ["O", 0.3785, 0.6642, -3.242], ["O", 0.8785, 0.8358, -3.242], ["O", 0.0953, 0.9711, -2.046], ["O", 0.5953, 0.5289, -2.046], ["O", 0.4327, 0.9025, -1.568], ["O", 0.9327, 0.5975, -1.568], ["O", 0.1802, 0.2837, -1.417], ["O", 0.6802, 0.2163, -1.417], ["O", 0.1236, 0.1447, -0.241], ["O", 0.6236, 0.3553, -0.241], ["O", 0.3764, 0.6447, 0.241], ["O", 0.8764, 0.8553, 0.241], ["O", 0.3198, 0.7837, 1.417], ["O", 0.8198, 0.7163, 1.417], ["O", 0.0673, 0.4025, 1.568], ["O", 0.5673, 0.0975, 1.568], ["O", 0.4047, 0.4711, 2.046], ["O", 0.9048, 0.0289, 2.046], ["O", 0.1215, 0.1642, 3.242], ["O", 0.6215, 0.3358, 3.242], ["N", 0.2502, 0.0242, -2.239], ["N", 0.7502, 0.4758, -2.239], ["N", 0.423, 0.9922, -2.005], ["N", 0.923, 0.5077, -2.005], ["N", 0.077, 0.4922, 2.005], ["N", 0.577, 0.0077, 2.005], ["N", 0.2498, 0.5242, 2.239], ["N", 0.7498, 0.9758, 2.239], ["H", 0.2928, 0.6439, -3.945], ["H", 0.7928, 0.8561, -3.945], ["H", 0.1237, 0.1398, -3.307], ["H", 0.6237, 0.3602, -3.307], ["H", 0.4594, 0.6058, -3.041], ["H", 0.9594, 0.8942, -3.041], ["H", 0.3713, 0.1573, -2.861], ["H", 0.8713, 0.3427, -2.861], ["H", 0.1287, 0.6573, 2.861], ["H", 0.6287, 0.8427, 2.861], ["H", 0.0406, 0.1058, 3.041], ["H", 0.5406, 0.3942, 3.041], ["H", 0.3763, 0.6398, 3.307], ["H", 0.8763, 0.8602, 3.307], ["H", 0.2072, 0.1439, 3.945], ["H", 0.7072, 0.3561, 3.945]], "relaxed_in": "r²SCAN+rVV10"}, "bulk_crystal": {"cell": {"a": 7.73, "b": 13.367, "c": 7.045, "beta": 109.96}, "sites": [["K", "4e", 0.1192, 0.0286, 0.3225], ["K", "4e", 0.1868, 0.7376, 0.22], ["C", "4e", 0.1841, 0.1896, 0.7397], ["C", "4e", 0.3493, 0.1236, 0.8556], ["O", "4e", 0.0381, 0.1482, 0.6319], ["O", "4e", 0.1916, 0.595, 0.5137], ["O", "4e", 0.2086, 0.2176, 0.2639], ["O", "4e", 0.2665, 0.5366, 0.2054], ["O", "4e", 0.4444, 0.6596, 0.0305], ["N", "4e", 0.2594, 0.5067, 0.5222], ["N", "4e", 0.2959, 0.0199, 0.8635], ["H", "4e", 0.4089, 0.1508, 1.0101], ["H", "4e", 0.4176, 0.6055, 0.1094], ["H", "4e", 0.4524, 0.1261, 0.7814], ["H", "4e", 0.4279, 0.1806, 0.3941]], "relaxed_in": "r²SCAN+rVV10", "starting_structure": "a measured one from the Crystallography Open Database"}}, "values": {"exfoliation_energy_meV_per_Å2": 28.5, "exfoliation_energy_meV_per_atom": 45, "layer_band_gap_eV": 3.56, "layer_gap_is_direct": null, "layer_least_direct_gap_eV": 3.58, "layer_least_direct_gap_at": "Γ", "layer_band_gap_hse06_eV": 4.55, "layer_ionisation_energy_eV": 4.84, "layer_electron_affinity_eV": 1.28, "layer_magnetic_order": "none", "layer_thickness_between_outermost_nuclei_Å": 7.89, "layer_strain_when_freed_percent": {"least": -1.6, "greatest": 0.3}, "layer_spacing_in_the_crystal_Å": 7.27, "shortest_contact_between_layers_Å": 1.7}, "ground_state": {"method": "r²SCAN+rVV10", "program": "dft", "energy_above_hull_meV_per_atom": 331, "magnetic_order": "none"}, "notes_on_the_results": {"notes": ["The layer changes its shape when it's freed, with atoms moving by up to 0.9 Å.", "In the search for a better stacking of the layers, at least one stacking formed or broke a bond as its atoms relaxed, and is counted as it was before that.", "The layer's gap comes out indirect, with its valence top at X and its conduction bottom at Γ, but by under 0.1 eV, too little for the method to settle.", "In HSE06, by the DFT code, at the same positions and without spin–orbit coupling, the layer's gap is 4.55 eV, direct or nearly so. The crystal's gap in HSE06 is 4.50 eV.", "The lowest empty level lies so near the vacuum's that it may be a diffuse state, which spreads out from the layer's faces. Its depth, and so the gap and the affinity, can depend much on the functional."]}, "run_times": {"this_property": ["r²SCAN+rVV10 single point, 12 runs (60 atoms): from 14 s (32 k-points) to 29 s (8 k-points, cell with vacuum) on 16 vCPUs, summing to 4.2 min.", "r²SCAN+rVV10 relaxation in a fixed cell, 6 runs (60 atoms): from 77 s to 2.7 min (both of those: 8 k-points, cell with vacuum, 11 steps) on 16 vCPUs (Intel Xeon), summing to 11 min.", "r²SCAN+rVV10 single point with band energies, 2 runs (60 atoms, 8 k-points, cell with vacuum): 92 s (bands at 28 k-points) and 1.9 min (bands at 48 k-points) on 16 vCPUs (Intel Xeon).", "HSE06 single point with band energies, 2 runs (60 atoms): 27 s (10 k-points, bands at 4 k-points) and 40 s (4 k-points, bands at 2 k-points, cell with vacuum) on 32 vCPUs.", "Together these used 5.4 vCPU-hours."]}}